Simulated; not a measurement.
{"material": "amorphous Si₈₃Zr₁₇ oxynitride with 70% N", "family": "silicate glasses and oxynitrides", "design": {"base": "Si", "second": "Zr", "second_percent": 17, "third": null, "third_percent": 0, "fourth": null, "fourth_percent": 0, "nitrogen": 70}, "nominal_atomic_percent": {"N": 41.79, "O": 17.91, "Si": 33.45, "Zr": 6.85}, "method": "One cell of this glass, which learned potentials quenched from the melt and DFT then relaxed. One cell's values scatter about the glass's. Springs kept the hot anions from pairing. So fast a quench leaves more disorder than a real glass has, and the composition may really crystallise or unmix. VASP then calculated the cells in r²SCAN+rVV10 at one k-point, without spin. A cell counts as relaxed if no force is over 0.15 eV/Å. A learned potential proposes how the ions follow a strain or a field, and directions in which it slides are pinned. That can leave one cell's modulus a fifth too high. The moduli are Voigt's averages, an upper bound. Neighbours are counted within 1.32 times the cation's usual distance to its three nearest anions, and their means are over the cations. The mean bond length averages each kind of bond's median. The formation energy is from the elements' crystals and molecules, whose runs had their own cutoff and k-meshes, with no correction. The electrons' responses are plain r²SCAN's. The spectrum is of independent electrons on a finer mesh, with the empty bands raised by HSE06's shift. Tauc's line is fitted where α is 30,000 to 200,000 per cm, and no gap is given where it ends well below the cells' lowest transitions. The index is at 633 nm, from ε∞ in a finite field, with that spectrum's dispersion.", "check_against_measurements": {"summary": "Against measurements on dense films and bulk glasses of oxides and oxynitrides, this method's mean error, and its root-mean-square error in a change, were: density 1% low and 5% (45 cases); Young's modulus 18% low and 21% (29 cases); index 1% high and 3% (34 cases); dielectric constant κ 3% low and 37% (76 cases); Tauc gap 13% low and 23% (31 cases, and 1 with no value). Over amorphous materials of all sorts, they were 1% high and 2% for 50 bond lengths, and 1% high and 13% for 53 coordination numbers. No formation energy or thermal conductivity was compared.", "properties": {"density": {"bar": "met", "least_change_taken_as_resolved": "12%"}, "Young's modulus": {"bar": "missed, with an error in a change of 21% (23% among films), against a bar of 11% and 64% for predicting no change", "least_change_taken_as_resolved": "26%"}, "refractive index": {"bar": "missed, with an error in a change of 4.1% among films, against a bar of 3.5% and 19% for predicting no change", "least_change_taken_as_resolved": "7%"}, "dielectric constant κ": {"bar": "missed, with an error in a change of 37% (45% among films), against a bar of 15% and 90% for predicting no change", "least_change_taken_as_resolved": "45%"}, "Tauc gap": {"bar": "missed, with an error in a change of 23%, against a bar of 9% and 39% for predicting no change", "least_change_taken_as_resolved": "26%"}, "mean bond length": {"bar": "missed, with an error in a change of 2.7% among films, against a bar of 2% and 22% for predicting no change", "least_change_taken_as_resolved": "4%"}, "mean coordination number": {"bar": "missed, with an error in a change of 13% (15% among films), against a bar of 10% and 69% for predicting no change", "least_change_taken_as_resolved": "17%"}}}, "atoms_in_the_cell": {"N": 42, "O": 17, "Si": 33, "Zr": 7}, "density_g_per_cm3": 3.603, "youngs_modulus_gpa": 209.604, "mean_coordination": 4.375, "mean_bond_length_angstrom": 1.831, "formation_energy_ev_per_atom": -1.66, "static_dielectric_constant": 11.845, "refractive_index": 2.102, "tauc_gap_ev": 3.633, "bulk_modulus_gpa": 142.81, "shear_modulus_gpa": 83.482, "electronic_dielectric_constant": 4.251, "hse06_gap_between_levels_at_gamma_ev": 3.57, "failures": [], "structure_from_the_learned_potential": {"cubic_cell_side_angstrom": 10.394, "positions_angstrom": {"N": [[6.371, 3.883, 4.178], [5.054, 1.524, 1.163], [0.9, 10.265, 3.253], [3.457, 3.858, 5.098], [7.743, 7.015, 0.355], [3.727, 5.579, 3.019], [6.157, 0.124, 9.519], [5.729, 4.729, 1.405], [7.564, 2.052, 1.137], [8.2, 8.875, 8.693], [3.99, 4.959, 8.045], [1.158, 0.577, 8.411], [5.702, 3.51, 9.511], [10.201, 9.701, 0.978], [5.192, 8.006, 0.158], [1.04, 6.03, 7.061], [8.868, 6.221, 8.128], [10.381, 0.656, 5.992], [1.234, 4.344, 1.725], [1.072, 2.427, 4.023], [5.91, 6.481, 4.475], [3.381, 6.679, 5.919], [2.581, 1.275, 6.123], [8.566, 8.341, 3.511], [0.899, 3.467, 6.469], [1.191, 5.199, 4.334], [4.424, 9.646, 5.452], [0.861, 5.675, 9.786], [2.115, 1.12, 0.779], [9.014, 4.462, 0.41], [9.025, 5.037, 5.539], [4.73, 1.573, 4.423], [7.687, 5.727, 2.918], [7.193, 9.782, 1.537], [5.025, 2.44, 6.764], [1.969, 7.952, 1.127], [8.623, 1.114, 8.829], [8.794, 0.924, 3.544], [4.042, 9.885, 2.415], [6.476, 9.879, 4.139], [9.204, 3.609, 3.197], [0.603, 2.912, 9.514]], "O": [[6.077, 7.621, 2.412], [0.507, 7.921, 9.041], [2.88, 7.138, 8.765], [3.244, 5.957, 0.519], [10.21, 1.933, 1.567], [6.827, 0.171, 6.848], [3.528, 3.48, 0.983], [8.597, 3.609, 7.805], [6.925, 8.069, 6.166], [3.291, 2.329, 8.882], [6.66, 4.975, 6.775], [1.949, 9.035, 6.412], [4.889, 8.684, 7.834], [9.95, 6.57, 1.852], [6.382, 6.668, 8.562], [2.592, 8.064, 3.906], [3.665, 10.003, 10.006]], "Si": [[0.122, 6.423, 8.438], [8.226, 5.015, 7.054], [2.934, 5.411, 4.555], [0.35, 4.243, 0.179], [1.91, 6.99, 10.135], [7.216, 7.279, 3.636], [4.476, 3.271, 8.216], [6.273, 9.474, 5.792], [0.072, 0.933, 4.288], [5.138, 3.208, 0.801], [4.897, 0.029, 3.76], [6.663, 8.22, 1.01], [7.84, 7.271, 9.015], [5.786, 5.238, 3.118], [8.086, 4.492, 4.123], [5.094, 3.111, 5.078], [1.437, 0.165, 6.737], [3.056, 8.392, 5.423], [2.885, 4.78, 1.667], [7.895, 9.877, 3.185], [7.42, 10.369, 8.387], [8.604, 5.857, 1.359], [4.932, 9.242, 9.33], [8.79, 2.148, 2.343], [2.751, 6.063, 7.506], [0.388, 4.964, 5.845], [0.56, 3.871, 3.239], [3.676, 0.467, 1.031], [2.046, 2.77, 5.414], [1.88, 1.775, 9.544], [0.75, 0.583, 1.683], [4.222, 1.056, 5.997], [6.531, 0.728, 0.731]], "Zr": [[3.708, 7.809, 2.103], [5.127, 5.795, 9.904], [10.106, 2.16, 7.619], [7.881, 3.058, 9.748], [5.565, 6.641, 6.54], [9.991, 9.756, 9.409], [0.32, 8.325, 2.47]]}}, "structure_relaxed_by_dft": {"cubic_cell_side_angstrom": 10.379, "positions_angstrom": {"N": [[6.358, 3.887, 4.173], [5.047, 1.516, 1.146], [0.902, 10.251, 3.251], [3.444, 3.857, 5.116], [7.756, 7.022, 0.351], [3.736, 5.548, 3.025], [6.15, 0.107, 9.499], [5.723, 4.731, 1.388], [7.542, 2.058, 1.136], [8.209, 8.871, 8.666], [3.981, 4.942, 8.035], [1.152, 0.583, 8.402], [5.685, 3.509, 9.488], [10.194, 9.659, 0.988], [5.176, 7.991, 0.15], [1.041, 6.037, 7.047], [8.855, 6.21, 8.114], [10.353, 0.648, 5.992], [1.236, 4.329, 1.726], [1.076, 2.416, 4.022], [5.893, 6.485, 4.465], [3.37, 6.665, 5.907], [2.571, 1.273, 6.136], [8.553, 8.327, 3.514], [0.867, 3.477, 6.455], [1.187, 5.196, 4.319], [4.413, 9.633, 5.441], [0.875, 5.658, 9.764], [2.108, 1.114, 0.782], [9.011, 4.454, 0.418], [9.004, 5.043, 5.526], [4.704, 1.579, 4.41], [7.678, 5.717, 2.899], [7.182, 9.762, 1.538], [5.017, 2.429, 6.751], [1.975, 7.941, 1.141], [8.6, 1.133, 8.835], [8.783, 0.923, 3.535], [4.037, 9.863, 2.406], [6.463, 9.875, 4.131], [9.192, 3.599, 3.194], [0.61, 2.902, 9.504]], "O": [[6.065, 7.594, 2.399], [0.522, 7.913, 9.044], [2.899, 7.123, 8.763], [3.232, 5.944, 0.524], [10.191, 1.922, 1.556], [6.834, 0.182, 6.834], [3.527, 3.469, 0.982], [8.572, 3.596, 7.779], [6.928, 8.064, 6.16], [3.292, 2.317, 8.869], [6.634, 4.972, 6.767], [1.932, 9.016, 6.406], [4.877, 8.672, 7.803], [9.958, 6.554, 1.864], [6.372, 6.668, 8.549], [2.582, 8.05, 3.902], [3.653, 9.992, 9.979]], "Si": [[0.124, 6.415, 8.427], [8.205, 5.01, 7.04], [2.924, 5.401, 4.556], [0.36, 4.232, 0.181], [1.905, 6.985, 10.128], [7.21, 7.261, 3.634], [4.474, 3.254, 8.2], [6.268, 9.468, 5.782], [0.068, 0.929, 4.285], [5.136, 3.201, 0.789], [4.887, 0.041, 3.747], [6.651, 8.206, 1.0], [7.834, 7.271, 8.996], [5.763, 5.234, 3.1], [8.074, 4.49, 4.108], [5.084, 3.109, 5.074], [1.426, 0.162, 6.732], [3.049, 8.378, 5.424], [2.883, 4.765, 1.67], [7.886, 9.862, 3.183], [7.42, 10.364, 8.374], [8.604, 5.859, 1.354], [4.921, 9.226, 9.307], [8.771, 2.148, 2.332], [2.747, 6.049, 7.497], [0.379, 4.979, 5.831], [0.561, 3.856, 3.235], [3.667, 0.464, 1.029], [2.032, 2.768, 5.424], [1.884, 1.767, 9.535], [0.745, 0.572, 1.681], [4.207, 1.052, 5.986], [6.525, 0.719, 0.726]], "Zr": [[3.715, 7.795, 2.107], [5.087, 5.78, 9.861], [10.092, 2.164, 7.606], [7.873, 3.071, 9.741], [5.559, 6.651, 6.53], [9.989, 9.749, 9.409], [0.337, 8.292, 2.513]]}}, "run_times": ["melt and quench on the learned potential PET-MAD-S 1.6 (with VASP's single points, to correct its pressure), 6 runs (97 to 102 atoms): 4,944 to 6,184 s each on 4 vCPUs (AMD EPYC, Intel Xeon).", "r²SCAN+rVV10 relaxation in VASP, 6 runs (97 to 102 atoms): 175 to 527 s each on 16 vCPUs (AMD EPYC, Intel Xeon).", "r²SCAN response to a field in VASP, 4 runs (99 to 102 atoms): 583 to 1,574 s each on 16 vCPUs (AMD EPYC, Intel Xeon).", "r²SCAN+rVV10 force constants in VASP, 4 runs (99 to 102 atoms): 322 to 753 s each on 16 vCPUs (AMD EPYC, Intel Xeon).", "r²SCAN+rVV10 elastic constants in VASP, 6 runs (97 to 102 atoms): 554 to 881 s each on 16 vCPUs (AMD EPYC, Intel Xeon).", "HSE06 levels in VASP, 4 runs (99 to 102 atoms): 94 to 235 s each on 16 vCPUs (AMD EPYC, Intel Xeon).", "r²SCAN optical spectrum in VASP, 4 runs (99 to 102 atoms): 402 to 734 s each on 16 vCPUs (Intel Xeon)."]}